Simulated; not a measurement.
{"formula": "Ba2PdAg", "space_group": "P2_1/m", "property": "orbital make-up of the electronic states", "method": {"name": "r²SCAN, with Löwdin's projections of the states", "program": "our DFT code", "known_error": "In our tests on 61 crystals, our DFT code and VASP agreed within 0.05 eV on a centre and 1 point on a share nine times in ten, but another choice of orbitals often changes a share by 10 to 60% of itself, and typically moves a centre by 0.1 eV, or by 0.3 for an early metal's d and 0.7 for a metal's p."}, "notes": ["Our DFT code projects the states on free atoms' orbitals, made orthogonal by Löwdin's method, and our own script averages over energy, so counts and shares are approximate.", "A shell's centre is the mean energy of the middle 80% of its filled states, over all its element's atoms, and its marks are the means around their 10% and 90% points. Its count includes its share of the bonds, so a formally empty shell has one too.", "Energies are from the Fermi level, and states are counted down to −12 eV, or −17 for Ba 5p. A shell may have gaps between its marks, so its centre is a mean and needn't be a level. Weight in a distant band can pull a mark far out, and the centre too.", "Densities of states are of both spins, and are converged to about 5%, except beside narrow peaks and in dips. Those at the Fermi level are averaged over about 0.1 eV, so beside a steep edge they take in its tail.", "The rest of the states lies in shells that aren't named, such as most elements' outer s, or in no orbital, as between the atoms. Most metals' empty p shells aren't projected on, so their neighbours' counts and shares take in part of that weight.", "The empty d shell of Ba is projected on for the shares, and not for the counts.", "The d shell of Ba is wide enough to take in part of the neighbours' states, so its weight at the Fermi level can be too high.", "These states are calculated without spin–orbit coupling, which would split Ba 5p."], "caution": "The crystal's structure or ground state is in some doubt; see the notes after the results.", "structure": {"cell": {"a": 6.588, "b": 4.778, "c": 9.062, "beta": 110.4}, "sites": [["Ba", "2e", 0.2228, 0.25, 0.4378], ["Ba", "2e", 0.2317, 0.25, 0.9255], ["Pd", "2e", 0.6312, 0.25, 0.2833], ["Ag", "2e", 0.6408, 0.25, 0.7833]], "relaxed_in": "r²SCAN", "starting_structure": "a calculated one from the Open Quantum Materials Database"}, "values": {"filled_shells": {"Ba 5p": {"electrons_per_atom": 6.0, "centre_eV": -14.31, "lower_mark_eV": -14.6, "upper_mark_eV": -14.1}, "Pd 4d": {"electrons_per_atom": 9.7, "centre_eV": -2.58, "lower_mark_eV": -3.1, "upper_mark_eV": -2.3}, "Ag 4d": {"electrons_per_atom": 9.9, "centre_eV": -5.1, "lower_mark_eV": -5.2, "upper_mark_eV": -4.9}}, "states_at_the_fermi_level_per_eV_per_atom": 0.61, "mean_states_per_eV_per_atom_in_ranges_from_the_fermi_level": {"−1.5 to 0 eV": 0.39, "−0.3 to 0 eV": 0.47, "0 to 0.3 eV": 0.76, "0 to 1.5 eV": 1.06}, "shares_at_the_fermi_level_percent": {"Ba 5d": 62, "Pd 4d": 4, "Ag 4d": 1, "the rest": 33}, "states_at_the_fermi_level_per_eV_per_atom_of_its_element": {"Ba 5d": 0.76, "Pd 4d": 0.094, "Ag 4d": 0.024}}, "ground_state": {"method": "r²SCAN", "program": "our DFT code", "energy_above_hull_meV_per_atom": 1, "magnetic_order": "none"}, "notes_on_the_results": {"notes": ["Within 1.5 eV of the Fermi level the density of states, per eV and atom and averaged over about 0.1 eV, is highest (1.58) at the upper end of that range. Within 1.5 eV of the Fermi level it is lowest (0.036) at −0.85 eV.", "The remaining notes are on the crystal's structure and ground state.", "Learned potentials relaxed some other structures of this formula and put them higher, and DFT didn't calculate them, so one may still be lower."]}, "run_times": {"this_property": ["Our DFT code, r²SCAN single point with density of states, 2 runs (8 atoms, 240 k-points, 1,232-point k-mesh for the density of states): 42 to 47 s each on 16 vCPUs (AMD EPYC).", "Of these, the runs added for the analysis of the shells (methods run: r²SCAN) used 13 vCPU-minutes.", "Of these, the runs added for the analysis of the Fermi level (methods run: r²SCAN) used 11 vCPU-minutes.", "A calculation may also rest on runs that weren't added for it."]}}